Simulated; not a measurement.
{"formula": "Pb2Mn(BO3)2", "space_group": "C2/m", "property": "relaxed structure and formation energy", "method": {"name": "r²SCAN+U (U = 1.7 eV on Mn)", "program": "dft", "known_error": "On oxides and halides with a U in our tests, it missed measured formation enthalpies by 0.03 eV per atom and volumes by 1% on average. Its competing phases and elements may have used any of our builds. Put on one zero, their energies agreed within 0.13 meV per atom in nine of ten, but about one magnetic run in fifty ended in another state."}, "notes": ["A learned potential took the relaxation's first steps, and DFT finished it. No distortion of lower symmetry was looked for, except any that an order of spins or orbitals brings, so the crystal may be unstable against one.", "The values with spin–orbit coupling rest on a further run, with no atom moved and the spins started along c. All the others leave it out. In our tests on four compounds of Pb, formation energies lay 0.12 eV per atom below measured enthalpies on average without the coupling, and 0.03 below with it.", "The hull is built from a list of measured and predicted phases of these elements, in the same method. Most of those were relaxed by a learned potential and then loosely by DFT, which in a few left the potential's cell as it was.", "The energies of the metals with a U, and of O₂, F₂ and Cl₂, each have a shift that is fitted to measured formation enthalpies.", "A label such as O1 counts that element's sites, in the structure's order.", "The formation energy is relative to fcc Pb, Mn's fitted energy, α-rhombohedral B and O₂'s fitted energy.", "Our list of phases has no other structure of this formula, so none was compared.", "Its gap is called direct or indirect in the zone of the magnetic cell, which is twice as large as the crystal's primitive cell and folds its bands.", "In our tests on oxides of divalent Mn or Ni, the gap in r²SCAN with a U was mostly too narrow, by up to 1.8 eV.", "With spin–orbit coupling a gap in r²SCAN+U is usually too narrow, so it needn't be nearer the real one than the gap without.", "r²SCAN+U can choose the wrong magnetic order, or give one to a crystal that really has none."], "values": {"formation_energy_eV_per_atom": -2.09, "energy_above_hull_meV_per_atom": 24, "band_gap_eV": 2.24, "gap_is_direct": false, "least_direct_gap_eV": 2.28, "density_g_per_cm3": 7.2, "volume_Å3_per_atom": 12.3, "magnetic_order": "antiferromagnetic", "kind_of_order_is_decided_in_this_method": true, "net_moment_μB_per_formula_unit": 0.0, "formation_energy_with_spin_orbit_eV_per_atom": -2.028, "band_gap_with_spin_orbit_eV": 1.93, "dimensions_of_bonding": 3, "is_polar": false, "nearest_neighbours_Å": {"B–O": 1.37, "Mn–O": 2.15, "Pb–O": 2.59}, "neighbours": {"Pb": "9 O at 2.59 to 2.80 Å", "Mn": "6 O (4 at 2.15 and 2 at 2.28 Å) [MnO₆ octahedron, angles 85 to 95°]", "B": "3 O (1 at 1.37 and 2 at 1.39 Å)", "O1": "1 B at 1.37 Å, 1 Mn at 2.28 Å (B–O–Mn 177°) and 3 Pb (1 at 2.69 and 2 at 2.80 Å)", "O2": "1 B at 1.39 Å, 1 Mn at 2.15 Å (B–O–Mn 127°) and 3 Pb (1 at 2.59, 1 at 2.75 and 1 at 2.77 Å)"}, "shortest_distances_of_other_pairs_Å": {"Pb–B": 3.01, "Pb–Mn": 3.34, "Pb–Pb": 3.44}, "lowest_mixture_of_other_formulas": [{"formula": "Pb8O3(B2O5)(BO3)2", "space_group": "Aea2", "share_of_atoms": 0.394, "formation_energy_eV_per_atom": -1.889, "structure_is_from": "the Materials Project"}, {"formula": "Mn3(BO3)2", "space_group": "Pnnm", "share_of_atoms": 0.333, "formation_energy_eV_per_atom": -2.359}, {"formula": "Pb2B2O5", "space_group": "P1", "share_of_atoms": 0.273, "formation_energy_eV_per_atom": -2.138, "structure_is_from": "the Materials Project"}], "energy_above_that_mixture_meV_per_atom": 24}, "structure": {"cell": {"a": 9.237, "b": 5.272, "c": 6.306, "beta": 118.15}, "sites": [["Pb", "4i", 0.2083, 0, 0.6879], ["Mn", "2a", 0, 0, 0], ["B", "4i", 0.444, 0, 0.2333], ["O", "4i", 0.2778, 0, 0.1529], ["O", "8j", 0.0303, 0.2749, 0.2697]], "relaxed_in": "r²SCAN+U (U = 1.7 eV on Mn)", "before_relaxation": {"source": "a calculated one from the Alexandria database", "space_group": "C2/m", "cell": {"a": 9.298, "b": 5.344, "c": 6.438, "beta": 118.28}, "sites": [["Pb", "4i", 0.2081, 0, 0.6902], ["Mn", "2a", 0, 0, 0], ["B", "4i", 0.4468, 0, 0.2295], ["O", "4i", 0.2802, 0, 0.1474], ["O", "8j", 0.0342, 0.2766, 0.2673]]}}, "notes_on_the_results": {"notes": ["Through its 9 O, Pb shares faces with 1 Pb and 1 Mn, edges with 4 Pb, 3 Mn and 3 B, and corners with 6 Pb and 3 B. Through its 6 O, Mn shares faces with 2 Pb, edges with 6 Pb, and corners with 6 B. Through its 3 O, B shares edges with 3 Pb, and corners with 3 Pb and 3 Mn.", "Occupations of the d shells' natural orbitals, out of 1 for each spin, with U = 1.7 eV on Mn: Mn, majority 1.00 × 3, 0.99 × 2 and minority 0.10, 0.07, 0.03 × 2, 0.02."]}, "run_times": {"relaxation_and_ground_state": ["The learned potential PET-OMat, first guess at the structure, which DFT may not use (11 atoms): 8 s on 4 vCPUs (Intel Xeon).", "r²SCAN+U single point, 8 runs (spin-polarised): from 11 s to 29 s (both of those: 11 atoms, 72 k-points, light settings) on 4 vCPUs (Intel Xeon), summing to 2.1 min.", "r²SCAN+U single point, 2 runs (22 atoms, spin-polarised, light settings): 10 s (36 k-points) and 11 s (50 k-points) on 16 vCPUs (Intel Xeon).", "r²SCAN+U relaxation, 3 runs (spin-polarised): from 17 s (11 atoms, 288 k-points, 2 steps) to 38 s (22 atoms, 144 k-points, 4 steps) on 16 vCPUs (Intel Xeon), summing to 75 s.", "r²SCAN+U single point with band energies, 3 runs (22 atoms, spin-polarised): from 17 s (24 k-points, bands at 14 k-points) to 41 s (144 k-points, bands at 147 k-points) on 16 vCPUs (Intel Xeon), summing to 97 s.", "r²SCAN+U+SOC single point with band energies, 2 runs (22 atoms, 24 k-points): 25 s (bands at 14 k-points) and 2.2 min (with a search for the band edges over many further k-points) on 16 vCPUs (Intel Xeon).", "Together these used 1.7 vCPU-hours."]}}